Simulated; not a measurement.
{"formula": "Cr4GeAsN2", "space_group": "P-6m2", "property": "magnetocrystalline anisotropy and orbital moments", "method": {"name": "r²SCAN with spin–orbit coupling, in the projected form, by second variation, summed by tetrahedra", "program": "dft", "known_error": "On 20 ferromagnetic metals in our tests, given their measured structures and orders, it had the measured easy direction for 16 and the anisotropy constant within a factor of two for 10, but another order can reverse its sign. r²SCAN has no unique form for spins that can tilt. On 60 random magnets with small cells, in the DFT code but with smearing, older PAW data and coarser k-meshes, the spin–orbit part in its multicollinear form, which we trust less, differed from the projected form's by a median of 21%, and had the other sign for 6. In the projected form, second variation came within 10% of self-consistent runs for 56 of the 58 of those that had both."}, "notes": ["The anisotropy is for 0 K, and includes the dipolar energy. We haven't tested the orbital moments against measurements.", "The remaining notes are on the crystal's structure and ground state.", "r²SCAN can give a metal moments that are too large, or that the real one lacks, and can choose the wrong order."], "structure": {"cell": {"a": 3.078, "c": 11.645}, "sites": [["Cr", "2g", 0, 0, 0.3477], ["Cr", "2h", "1/3", "2/3", 0.1715], ["Ge", "1a", 0, 0, 0], ["As", "1d", "1/3", "2/3", 0.5], ["N", "2i", "2/3", "1/3", 0.2512]], "relaxed_in": "r²SCAN", "starting_structure": "a calculated one from the Open Quantum Materials Database"}, "values": {"anisotropy_constant_MJ_per_m3": -0.56, "anisotropy_energy_meV_per_magnetic_atom": -0.084, "easy_plane_at_right_angles_to": "c", "direction_is_clear_of_the_k_point_error": true, "orbital_moments_μB": {"spins along c": {"Cr1": -0.009, "Cr2": -0.016, "As": 0.002}, "spins along a": {"Cr1": -0.007, "Cr2": -0.009, "As": 0.001}}}, "ground_state": {"method": "r²SCAN", "program": "dft", "energy_above_hull_meV_per_atom": 140, "magnetic_order": "antiferromagnetic"}, "notes_on_the_results": {"notes": ["In the calculated order, spins are opposed in all of the Cr1–Cr2 pairs at 2.72 Å and in none of the Cr1–Cr1 pairs at 3.08 Å. An element's sites are numbered as they come in the structure. The real crystal's pattern can be another.", "Spin–orbit coupling is added to the collinear state by second variation. In r²SCAN the spin moments within atomic spheres are Cr1 ±2.47, Cr2 ±1.87, As ±0.13 μB.", "The spins lie in the plane at right angles to c. Along c they cost 0.084 meV per magnetic atom more, so K = −0.56 MJ/m³.", "In meV per magnetic atom, the energy along a less that along c is made of +0.006 from spin–orbit coupling in second variation with smearing, +0.000 from removing the smearing and −0.089 from the dipolar fields between the atoms (without a sample's shape). Half the change in each element's spin–orbit energy is Cr −0.004, Ge +0.018, As −0.010, N +0.001. That splits what two elements cause together equally between them, and would add up to the first part if second order were exact.", "Orbital moments are means over a site's atoms, projected on orthogonalised (Löwdin) atomic orbitals, in second variation, and positive where parallel to the atom's spin.", "The dipolar part is summed over the spin density of the run without spin–orbit coupling. It leaves out each atom's field on itself, taking an atom to be all the points that lie nearest to it. With touching spheres as the atoms, it would be −0.088 meV per magnetic atom, in place of −0.089.", "In its projected form, r²SCAN sees the spin density only along the direction that is being tested, so a tilt of the spins away from that direction has no exchange field.", "The finest k-mesh has 2,304 points. The directions' energies are summed on it by tetrahedra, which have no smearing but converge more slowly with the k-mesh. The density, the spin and orbital moments and the elements' shares have a Gaussian smearing of 0.1 eV. The PAW data and the cutoff, of 561 eV, are the defaults of the DFT code."]}, "run_times": {"this_property": ["r²SCAN single point (16 atoms, 288 k-points, spin-polarised): 46 s on 4 vCPUs (Intel Xeon).", "NumPy and SciPy, dipolar sum over the spin density: 8 s on 4 vCPUs (Intel Xeon).", "r²SCAN single point with force-theorem magnetic anisotropy, continued from the converged state, 2 runs (16 atoms, 288 k-points, spin-polarised): 2.7 min and 8.0 min (2,304-point k-mesh for the non-self-consistent bands) on 4 vCPUs (Intel Xeon).", "Together these used 46 vCPU-minutes."]}}